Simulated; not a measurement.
{"formula": "PrOBr", "space_group": "P4/nmm", "property": "large polarons", "method": {"name": "r²SCAN, by Fröhlich's model and Feynman's solution of it, from the band masses, the Born charges and the vibrations at Γ", "program": "our DFT code", "known_error": "In our tests on six simple semiconductors and halides, the electrons' coupling lay within 20% of the value that follows from measurements in five (listed by Devreese, arXiv:cond-mat/0004497) and was half of it in CuCl (whose measured phonon we took from memory), and holes, edges of d or f bands and compounds of Pb, Bi or Po weren't tested; none of those tests used our PAW files with 4f in the core."}, "notes": ["Spin–orbit coupling is left out. Where an edge is made of the levels of Br, other than s levels, it can change that carrier's mass severalfold, and the other values change with the mass.", "With 4f held in the core, the band edges are those of the other electrons, and the real crystal may have a 4f level between them.", "Masses are in electron masses, at the polar phonons' energy from each band edge, and α is the Fröhlich coupling. The model leaves out short-range forces, which can trap a carrier whatever its α.", "Here k is in the reciprocal vectors of the cell that is given.", "The remaining notes are on the crystal's structure and ground state.", "Pr is calculated as trivalent, with its 4f electrons held in the core, so their moment and levels are left out. Its PAW file is pslibrary's, regenerated with an added f projector that was set by agreement with VASP.", "Pr's filled 4f level can really lie above the anions' bands, and narrow the gap greatly.", "The gap in r²SCAN is usually too narrow, unless a real 4f level lies inside it."], "caution": "The crystal's structure or ground state is in some doubt; see the notes after the results.", "values": {"electron_frohlich_coupling": 2.74, "electron_polaron_binding_meV": 106, "electron_polaron_mass_m_e": 1.5, "hole_frohlich_coupling": null, "hole_polaron_binding_meV": null, "hole_polaron_mass_m_e": null, "mean_longitudinal_polar_phonon_meV": 37}, "structure": {"origin_choice": 2, "cell": {"a": 4.088, "c": 7.762}, "sites": [["Pr", "2c", 0.25, 0.25, 0.1546], ["O", "2a", 0.75, 0.25, 0], ["Br", "2c", 0.25, 0.25, 0.6455]], "relaxed_in": "r²SCAN", "starting_structure": "a measured one from the Crystallography Open Database"}, "ground_state": {"method": "r²SCAN", "program": "our DFT code", "energy_above_hull_meV_per_atom": 0, "magnetic_order_without_4f_moments": "none"}, "notes_on_the_results": {"notes": ["ε∞ is 4.26 and ε₀ is 12.6, and 1/ε∞ − 1/ε₀, as a mean over directions, is 0.154. The longitudinal polar modes that screen most lie between 14 and 66 meV. One mean stands for them only roughly.", "Electrons, at Γ: the conductivity mass is 0.83, and α uses ⟨√m⟩² = 0.77, over 2 bands. Summed over the polar modes, α is 2.74, and with a mean phonon of 37 meV the length √(ħ/2mω) is 11.5 Å. The polaron is bound by 106 meV, and its mass is 1.5. The bands' mixing, which is left out, would make the polaron heavier. Another valley at a point near k = (0.34, 0.34, 0.07), 0.06 eV further from the gap, is left out.", "Holes, at Γ: the conductivity mass is 1.6, and α uses ⟨√m⟩² = 2.1, over 2 bands. Summed over the polar modes, α is 4.47, and with a mean phonon of 37 meV the length √(ħ/2mω) is 7.1 Å. The polaron is bound by 176 meV, and its mass is 12. With the band's anisotropy, the coupling adds to the polaron's mass, to first order, as α = 6.31 would in a round band. The bands' mixing, which is left out, would make the polaron heavier. By direction and band, the masses run from about 0.36 to 21 or more, so one mass stands for them only roughly. The polaron's mass is unsure, since at so strong a coupling it rises steeply with any error in α, and the carrier may trap itself. Many carriers would lie further from the edge than the band was followed, so the conductivity mass and the polaron's mass are rough. None of these numbers for the holes counts as a value, since in some directions their band turns back short of the energy at which its mass is fitted, so that the fitted masses jump from one direction to the next.", "Each band within 0.12 eV of an edge is calculated out to 0.4 Å⁻¹ from it, and interpolated smoothly between the calculated directions. The conductivity mass is from the carriers' mean squared speed in those bands, by Boltzmann's weights. Their kT is set to two fifths of the phonons' energy, so that a parabolic band's current would be carried at that energy.", "For the coupling and the range of masses, a band is taken as a parabola in each direction, which understates α and the polaron's mass where it flattens further out. Where it doesn't reach the phonons' energy, the parabola is fitted where it comes nearest to that, and is rough. In the coupling, a split-off band counts by its Boltzmann factor at 300 K, or is left out if it's over 0.04 eV away and flat in some direction. A polaron's mass is the conductivity mass times the factor that Feynman's whole solution gives for the ellipsoid that best fits its band.", "The remaining notes are on the crystal's structure and ground state.", "Its volume ends 5% larger than in the measured structure from which it began, which is beyond the usual error."]}, "run_times": {"this_property": ["Our DFT code, r²SCAN DFPT Γ-point phonons, permittivity and Born charges with their ground state (6 atoms, 64 k-points, 64-point k-mesh for the field's response in a reduced basis, 448-point k-mesh for the sum of the electric susceptibility): 2.1 min on 4 vCPUs (Intel Xeon).", "Our DFT code, r²SCAN single point with band energies, 3 runs (6 atoms, 64 k-points): from 6 s (bands at 21 k-points) to 9 s (bands at 49 k-points) on 4 vCPUs (Intel Xeon), summing to 21 s.", "Our DFT code, r²SCAN single point with band energies (6 atoms, 64 k-points, bands at 11 k-points): 4 s on 16 vCPUs (Intel Xeon).", "Together these used 11 vCPU-minutes."]}}